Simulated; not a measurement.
{"formula": "Zr2ON2", "space_group": "C2", "property": "refractive index and optical absorption", "method": {"name": "r²SCAN by independent particles, moved to HSE06's gap, without excitons, local fields, phonons or spin–orbit coupling", "program": "dft", "known_error": "In our tests on 54 crystals with direct gaps over 1.2 eV, it missed the refractive index measured below the gap by 3% on average, while Abbe numbers were about a quarter too high, and absorption near the edge was often only half the measured."}, "notes": ["The onsets share the error of HSE06's gap. In our tests on 150 semiconductors to which it gave 1 to 4 eV, HSE06 missed the measured gap by 0.3 eV on average, and was up to about 1 eV too narrow in ionic ones.", "Coordinates of k are in the reciprocal axes of the conventional cell.", "The remaining notes are on the crystal's structure and ground state.", "The gap in r²SCAN is typically 20 to 30% too narrow, by our tests."], "values": {"refractive_index_at_long_wavelengths": 2.62, "electronic_permittivity": 6.87, "refractive_index_at_589_nm": 2.78, "refractive_index_at_589_nm_by_polarisation": {"at 35° from c": 2.67, "along b": 2.81, "at 16° from a": 2.84}, "birefringence_at_long_wavelengths": 0.141, "birefringence_at_589_nm": 0.168, "abbe_number": 13, "onset_of_direct_absorption_at_1_per_μm_eV": 3.17, "onset_above_band_gap_eV": 0.04, "onset_of_direct_absorption_at_10_per_μm_eV": 3.47, "direct_absorption_at_589_nm_per_μm": 0, "efficiency_of_an_ideal_solar_cell_0.5_μm_thick_by_direct_absorption_percent": 3.0}, "structure": {"cell": {"a": 9.627, "b": 5.474, "c": 10.334, "beta": 108.71}, "sites": [["Zr", "4c", 0.0571, 0, 0.1624], ["Zr", "4c", 0.0611, 0.4871, 0.6619], ["Zr", "4c", 0.2012, 0.9952, 0.5881], ["Zr", "4c", 0.2087, 0.4946, 0.0866], ["O", "2a", 0, 0.3115, 0], ["O", "2b", 0, 0.8209, 0.5], ["O", "4c", 0.0972, 0.6625, 0.2589], ["N", "4c", 0.1042, 0.1571, 0.7572], ["N", "4c", 0.1472, 0.8565, 0.0024], ["N", "4c", 0.1507, 0.3634, 0.5054], ["N", "4c", 0.2466, 0.2136, 0.2507]], "relaxed_in": "r²SCAN", "starting_structure": "a calculated one from the Materials Project"}, "ground_state": {"method": "r²SCAN", "program": "dft", "energy_above_hull_meV_per_atom": 87, "magnetic_order": "none"}, "notes_on_the_results": {"notes": ["Every transition is moved up by 0.73 eV, which makes the least direct gap 3.14 eV, as in HSE06. That is also its band gap, to within 0.02 eV.", "The transition across r²SCAN's least direct gap, at a point near k = (0, 0.54, 0), is weak: its Kane energy 2|p|²/m is 0.56 eV, as a mean over polarisations. The first transition at that point whose mean Kane energy is 1 eV or more lies 1.25 eV higher.", "Some polarisation reaches 1 per μm at 3.14 eV, and at 3.27 eV all of them do, a spread of 0.13 eV. The first polarisation lies at 27° from a and the last at 46° from c, 89° apart.", "Up to 10 eV, the mean ε₂, smoothed by 0.1 eV, has a peak of 8.1 at 6.4 eV.", "Sunlight (AM1.5G) offers 1.2 mA/cm² above the band gap of 3.13 eV, of which a film 500 nm thick on a mirror, with no reflection at its front, absorbs 1.1. With only the radiative loss of a perfect absorber with that gap, a film's efficiency would be 3.0%.", "The remaining notes are on the crystal's structure and ground state.", "The crystal lies 87 meV per atom above another structure of this formula, one from the Materials Project in space group P1."]}, "run_times": {"this_property": ["HSE06 single point with band energies (20 atoms, 50 k-points, bands at 8 k-points): 63 s on 16 vCPUs (Intel Xeon).", "r²SCAN single point with independent-particle optics (20 atoms, 64 k-points, 178 bands, k·p interpolation between the k-points): 2.3 min on 4 vCPUs (Intel Xeon).", "r²SCAN single point with independent-particle optics (20 atoms, 64 k-points, 1 k-point for the optics, 69 empty bands): 57 s on 4 vCPUs (Intel Xeon).", "Together these used 30 vCPU-minutes."]}}